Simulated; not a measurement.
{"formula": "CuMg2Co3O8", "space_group": "R3m", "property": "dielectric response", "method": {"name": "r²SCAN+U (U = 2.3 eV on Co) finite displacements for the vibrations and the Born charges, by forces and Berry phases, and HSE06 perturbation theory for the electronic permittivity, at 0 K, in its magnetic order", "program": "dft", "known_error": "In our tests of this method on magnetic insulators in which HSE06 gave a value, most of them with a U, the electronic permittivity was typically 5% from the measured one (12 crystals, whose mean errors reached 10%), and the static one typically 7% (15, many measured at room temperature, whose mean errors reached 21%)."}, "notes": ["Perturbation theory here doesn't take r²SCAN with spin, so the electronic permittivity is HSE06's, on the same structure.", "The indices and the reflectance, at normal incidence, hold well below the gap and above the vibrations, and the polarisability is by Clausius and Mossotti's relation. A single permittivity is a mean over directions, and the single index and the reflectance follow from the mean electronic permittivity. The principal indices are listed lowest first, and the birefringence is their spread.", "Tensors have x along a and y in the plane of a and b, and a Born tensor is that of the atom at its site's listed position, with a row for each direction of the field. An element's sites are numbered in the structure's order.", "The listed frequencies are harmonic, at Γ and transverse, with each degenerate set given once. Stability away from Γ wasn't calculated.", "The static permittivity is for a cell that keeps its shape, so it leaves out any part from a piezoelectric strain.", "The remaining notes are on the crystal's structure and ground state.", "r²SCAN binds monovalent Cu in oxides too weakly against divalent Cu and the metal, by about 0.1 eV for each Cu atom in our test against measurement. So it makes Cu₂O unstable against CuO and Cu, though the real one is stable.", "r²SCAN+U can choose the wrong magnetic order, or give one to a crystal that really has none."], "caution": "Some of these results are doubtful; see the notes after them.", "values": {"static_permittivity": 14.5, "electronic_permittivity": 10.2, "ionic_permittivity": 4.29, "refractive_index": 3.2, "principal_refractive_indices": [2.29, 3.563, 3.563], "birefringence": 1.273, "reflectance_below_the_gap": 0.274, "electronic_polarisability_Å3_per_formula_unit": 24.2, "static_permittivity_tensor": [[16.9, 0, 0], [0, 16.9, 0], [0, 0, 9.72]], "electronic_permittivity_tensor": [[12.7, 0, 0], [0, 12.7, 0], [0, 0, 5.24]], "born_charges_e": [{"site": "Cu", "mean": 1.52, "tensor": [[0.91, 0, 0], [0, 0.91, 0], [0, 0, 2.73]]}, {"site": "Mg1", "mean": 2.4, "tensor": [[2.22, 0, 0], [0, 2.22, 0], [0, 0, 2.76]]}, {"site": "Mg2", "mean": 2.47, "tensor": [[2.09, 0, 0], [0, 2.09, 0], [0, 0, 3.23]]}, {"site": "Co", "mean": 1.63, "tensor": [[2.84, -1.79, -0.76], [-1.79, 0.77, 0.44], [0.06, -0.03, 1.26]]}, {"site": "O1", "mean": -1.85, "tensor": [[-1.96, 0, 0], [0, -1.96, 0], [0, 0, -1.64]]}, {"site": "O2", "mean": -2.05, "tensor": [[-1.79, 0, 0], [0, -1.79, 0], [0, 0, -2.59]]}, {"site": "O3", "mean": -0.66, "tensor": [[-0.35, -0.22, -1.07], [-0.22, -0.61, 0.62], [-0.21, 0.12, -1.01]]}, {"site": "O4", "mean": -1.8, "tensor": [[-1.41, -0.71, 0.91], [-0.71, -2.23, -0.53], [0.44, -0.25, -1.75]]}], "infrared_active_frequencies_cm-1": [171, 196, 236, 276, 283, 351, 388, 395, 422, 450, 478, 500, 502, 502, 530, 541, 556, 577, 585, 622, 648, 677, 718], "permittivity_that_each_adds": [0.43, 0.03, 0.55, 0.17, 0.09, 0.32, 0.28, 0.33, 0.1, 0.01, 0.08, 0.07, 0.0, 0.21, 0.1, 0.16, 0.84, 0.04, 0.18, 0.16, 0.0, 0.1, 0.05], "other_optical_frequencies_cm-1": [235, 449, 513], "highest_polar_longitudinal_frequency_cm-1": 743}, "structure": {"cell": {"a": 5.697, "c": 14.33}, "sites": [["Cu", "3a", 0, 0, 0], ["Mg", "3a", 0, 0, 0.2413], ["Mg", "3a", 0, 0, 0.6162], ["Co", "9b", 0.166, 0.834, 0.4524], ["O", "3a", 0, 0, 0.3813], ["O", "3a", 0, 0, 0.8568], ["O", "9b", 0.1536, 0.8464, 0.7123], ["O", "9b", 0.1808, 0.8192, 0.1911]], "relaxed_in": "r²SCAN+U (U = 2.3 eV on Co)", "starting_structure": "a calculated one from the Alexandria database"}, "ground_state": {"method": "r²SCAN+U", "program": "dft", "energy_above_hull_meV_per_atom": 58, "magnetic_order": "ferromagnetic"}, "notes_on_the_results": {"notes": ["For one entry of the Born tensor of the site Cu, r²SCAN+U gives 0.91 e and HSE06 gives −2.54 e. So large a difference is rare in our runs, and either calculation's Born charges may be far off, as may any figure that rests on them.", "Of the 4.29 that the ions add to the mean permittivity, 0.84 comes from the vibration at 556 cm⁻¹ (kinetic energy 82% O and 14% Co), 0.55 from that at 236 cm⁻¹ (45% Co, 29% Mg and 22% O) and 0.43 from that at 171 cm⁻¹ (81% Cu). The polar vibrations' mean frequency, weighted by what each adds and taken over inverse squares, is 318 cm⁻¹.", "The lowest optical vibration's kinetic energy is 81% Cu, and the highest one's 94% O.", "Where the gap without exact exchange is narrow or closed, as it is here, HSE06's electronic permittivity can be far off.", "A comparison in PBEsol, with a U of 3.32 eV on Co and 7 eV on Cu, on the crystal relaxed again, gave no result. In PBEsol+U the crystal has no gap, so it screens a steady field completely. That relaxation, and any run in PBEsol with phonons or Berry phases, count in this record's times, but not in its values.", "The remaining notes are on the crystal's structure and ground state.", "One compound that might be among its lowest competing phases, Cu₅Co₁₉O₃₂ (structure by analogy, space group R3m, with 56 atoms in its primitive cell), went uncalculated, so the energy above the hull may be too low.", "The crystal has moments on Cu, which has no U, and in our tests on such compounds the gap in r²SCAN+U was typically a third of HSE06's."]}, "run_times": {"this_property": ["r²SCAN+U finite-difference Γ-point phonons with their ground state (14 atoms, 7×7×7 k-mesh, spin-polarised): 24 min on 16 vCPUs (Intel Xeon).", "r²SCAN+U single point with Berry-phase polarisation (14 atoms, 7×7×7 k-mesh, spin-polarised): 48 s on 4 vCPUs (Intel Xeon).", "r²SCAN+U single point with Berry-phase polarisation, 22 runs (14 atoms, 7×7×7 k-mesh, spin-polarised): 21 s to 1.9 min each on 16 vCPUs, summing to 20 min.", "HSE06 single point (14 atoms, 4×4×4 k-mesh, spin-polarised): 3.5 min on 16 vCPUs (Intel Xeon).", "HSE06 DFPT permittivity and Born charges with their ground state (14 atoms, 4×4×4 k-mesh, further k-points of its own for the field's response, spin-polarised): 5.4 min on 32 vCPUs (Intel Xeon).", "PBEsol+U single point, 12 runs (14 atoms, spin-polarised): from 10 s (50 k-points, light settings) to 50 s (4×4×4 k-mesh) on 4 vCPUs (AMD EPYC), summing to 4.0 min.", "PBEsol+U single point (14 atoms, 9×9×9 k-mesh, spin-polarised): 20 s on 16 vCPUs (AMD EPYC).", "PBEsol+U search for the lowest filling of the orbitals, 2 runs (14 atoms, spin-polarised, light settings): 7 s (16 k-points) and 42 s (25 k-points) on 4 vCPUs (AMD EPYC).", "PBEsol+U relaxation (14 atoms, 7×7×7 k-mesh, spin-polarised, 6 steps): 22 s on 16 vCPUs (AMD EPYC).", "PBEsol+U single point with band energies, 4 runs (14 atoms, 9×9×9 k-mesh, spin-polarised): from 12 s (bands at 12 k-points) to 62 s (bands at 581 k-points) on 16 vCPUs (AMD EPYC), summing to 2.1 min.", "Together these used 17 vCPU-hours."]}}